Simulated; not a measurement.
{"formula": "Co4RhAl5", "space_group": "P4/mmm", "property": "electric field gradients and quadrupole couplings", "method": {"name": "r²SCAN", "program": "dft", "known_error": "In our tests on 74 crystals, none a known magnet or with a U, 83 quadrupole couplings lay typically 10% from the measured ones, but small ones can be far off, and in four salts with nearly degenerate d orbitals Fe's Mössbauer splittings were mostly 1.6 to 3 times too large."}, "notes": ["The gradients are for atoms at rest. Vzz is the tensor's principal value of largest size. A coupling is the size of eQVzz/h, for the isotope's tabulated quadrupole moment Q (Stone, IAEA, INDC(NDS)-0833, 2021). A site's number counts its element's sites in the structure's order.", "The gradients are those of the magnetic state, whose order, uneven filling of the orbitals or slight distortion can give a site a gradient or an asymmetry that the structure's symmetry forbids. Where it makes a site's atoms differ, the largest is given. An NQR line leaves out the hyperfine field of that order, which would split it.", "The remaining notes are on the crystal's structure and ground state.", "r²SCAN puts the magnetic metals Cr, Fe and Co too low in energy beside many of their compounds, so one that has been made can seem unstable, most of all where that element is among its competing phases.", "r²SCAN can give a metal moments that are too large, or that the real one lacks, and can choose the wrong order."], "caution": "Some of these results are doubtful; see the notes after them.", "structure": {"cell": {"a": 2.88, "c": 14.176}, "sites": [["Co", "2g", 0, 0, 0.2057], ["Co", "2g", 0, 0, 0.4018], ["Rh", "1a", 0, 0, 0], ["Al", "1d", 0.5, 0.5, 0.5], ["Al", "2h", 0.5, 0.5, 0.109], ["Al", "2h", 0.5, 0.5, 0.3041]], "relaxed_in": "r²SCAN", "starting_structure": "a calculated one from the Alexandria database"}, "values": {"sites": {"Co1": {"Vzz_1e21_V_per_m2": -0.64, "asymmetry": 0.0, "isotope": "59Co", "quadrupole_coupling_size_MHz": 6.51, "highest_NQR_line_MHz": 1.39}, "Co2": {"Vzz_1e21_V_per_m2": -1.51, "asymmetry": 0.0, "isotope": "59Co", "quadrupole_coupling_size_MHz": 15.4, "highest_NQR_line_MHz": 3.29}, "Rh": {"Vzz_1e21_V_per_m2": 2.39, "asymmetry": 0.0}, "Al1": {"Vzz_1e21_V_per_m2": 0.1, "asymmetry": 0.0, "Vzz_axis": "along c", "isotope": "27Al", "quadrupole_coupling_size_MHz": 0.371, "highest_NQR_line_MHz": 0.111}, "Al2": {"Vzz_1e21_V_per_m2": 0.06, "asymmetry": 0.0, "Vzz_axis": "along c", "isotope": "27Al", "quadrupole_coupling_size_MHz": 0.203, "highest_NQR_line_MHz": 0.061}, "Al3": {"Vzz_1e21_V_per_m2": 0.07, "asymmetry": 0.0, "Vzz_axis": "along c", "isotope": "27Al", "quadrupole_coupling_size_MHz": 0.253, "highest_NQR_line_MHz": 0.076}}}, "ground_state": {"method": "r²SCAN", "program": "dft", "energy_above_hull_meV_per_atom": 8, "magnetic_order": "antiferromagnetic"}, "notes_on_the_results": {"notes": ["By Löwdin's projections, Al1's p orbital along the axis of Vzz holds 0.79 electrons, and the two across it 0.81 each on average; Al2's p orbital along the axis of Vzz holds 0.76 electrons, and the two across it 0.77 each on average; Al3's p orbital along the axis of Vzz holds 0.79 electrons, and the two across it 0.81 each on average. These counts move charge from anions to cations, so they compare only between sites with like neighbours, and to about 0.03 electron. In our tests an imbalance of under 0.2 electron followed the gradient poorly.", "At Co1, Co2 and Rh, a coarser mesh of k-points may change the gradient by up to a quarter, or by 0.04 × 10²¹ V/m² where it is small."]}, "run_times": {"this_property": ["r²SCAN single point with electric field gradients, 2 runs (20 atoms, spin-polarised): 48 s (392 k-points) and 90 s (968 k-points) on 16 vCPUs (AMD EPYC).", "r²SCAN single point (20 atoms, 392 k-points, spin-polarised): 51 s on 16 vCPUs (AMD EPYC).", "Together these used 50 vCPU-minutes."]}}